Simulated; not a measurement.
{"formula": "FeTiO3", "space_group": "R-3", "property": "how the gap and the moments change with volume and pressure", "method": {"name": "a calculation under pressure, starting from the crystal as relaxed in r²SCAN+rVV10", "program": "our DFT code", "run_in": "r²SCAN+rVV10", "as_run": ["Our DFT code calculated the response to pressure, in r²SCAN+rVV10."], "in_general": "The crystal is held at 2% less and more volume, or 1% if its gap is narrow, with its shape and atoms relaxed, in the ground state's own method and magnetic order. The gap is that method's own, and not a hybrid's. No slope counts where the two sides differ widely, as when another band edge or spin state takes over. Our DFT code or VASP gives each cell's forces, stress, moments and levels. Our DFT code relaxes the atoms, and our own scripts do so for VASP, whose stress they correct for its cutoff. They also choose the cells and take differences.", "caveats": ["The ground state's runs didn't search the filling of the open d or f shell, so a state of lower energy, perhaps with a gap, may have been missed."]}, "values": {"gap's_slope_with_the_logarithm_of_the_volume_in_eV": 0.37, "gap's_slope_with_pressure_in_meV_per_GPa": -1.8, "least_direct_gap's_slope_with_the_logarithm_of_the_volume_in_eV": -0.06, "growth_of_the_moments_for_1%_more_volume_in_%": -0.07, "bulk_modulus_under_hydrostatic_pressure_in_GPa": 208}, "structure": {"cell": {"a": 5.074, "c": 13.7}, "sites": [["Fe", "6c", 0, 0, 0.1489], ["Ti", "6c", 0, 0, 0.3501], ["O", "18f", 0.0137, 0.3625, 0.9197]], "relaxed_in": "r²SCAN+rVV10", "starting_structure": "a measured one from the Crystallography Open Database"}, "notes_on_the_results": {"notes": ["Our DFT code calculated the response to pressure, in r²SCAN+rVV10.", "Under pressure: with 1% less and more volume (steps of 0.01 in ln V), and the shape and atoms relaxed, in the same magnetic order, the pressure changes by +2.13 and −2.02 GPa, which is a bulk modulus of 208 GPa. Each 1% of volume changes a by 0.27% and c by 0.46%.", "The r²SCAN+rVV10 gap changes by −3 meV when squeezed and by +4 meV when stretched, so dE/d ln V is 0.37 eV and dE/dP is −1.8 meV per GPa.", "The least direct gap changes by +1 meV when squeezed and by 0 meV when stretched, so its dE/d ln V is −0.06 eV and its dE/dP is 0.3 meV per GPa.", "The integral of the spin density's size, which is 0.84 μB per atom, changes by +0.06% when squeezed and by −0.08% when stretched, so d ln m/d ln V is −0.07. The net moment doesn't change."]}, "run_times": {"this_calculation": ["Our DFT code, r²SCAN+rVV10 relaxation in a fixed cell, 5 runs (10 atoms, 10×10×10 k-mesh, spin-polarised): from 24 s (1 step) to 66 s (6 steps) on 16 vCPUs (AMD EPYC), summing to 3.6 min.", "Our DFT code, r²SCAN+rVV10 single point with band energies, 3 runs (10 atoms, 10×10×10 k-mesh, bands at 393 k-points, spin-polarised): 37 to 50 s each on 16 vCPUs, summing to 2.2 min.", "Together these used 92 vCPU-minutes."]}}